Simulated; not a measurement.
{"formula": "Sc4C2Sb", "space_group": "Cmcm", "property": "magnetic ground state among collinear orders", "method": {"name": "r²SCAN", "program": "dft", "known_error": "On metals with no moment on V to Ni or in an f shell in our tests, it told rightly whether a magnet has a net moment or is an antiferromagnet in 4 of 7, gave moments to 7 of 18 that have no magnetic order, and made weak magnets' moments several times too large. Its competing phases and elements may have used any of our builds. Put on one zero, their energies agreed within 0.13 meV per atom in nine of ten, but about one magnetic run in fifty ended in another state."}, "notes": ["The moments are spins alone, and a site's is that within a sphere whose radius is about 0.4 of its atom's shortest bond.", "A label such as Sc2 counts that element's sites, in the structure's order.", "The values with spin–orbit coupling rest on a further run, with no atom moved and the spins started along c. All the others leave it out.", "r²SCAN can give a metal moments that are too large, or that the real one lacks, and can choose the wrong order."], "caution": "Some of these results are doubtful; see the notes after them.", "values": {"magnetic_order": "antiferromagnetic", "kind_of_order_is_decided_in_this_method": true, "net_moment_μB_per_formula_unit": 0.0, "site_moments_μB": {"Sc2": [0.17, -0.17], "Sc3": [0.04, -0.04]}, "with_spin_orbit": {"sizes_of_spin_moments_μB": {"Sc": {"from": 0.0, "to": 0.17}}}, "without_it_on_the_same_k_points": {"sizes_of_spin_moments_μB": {"Sc": {"from": 0.0, "to": 0.17}}}, "list_of_orders": [{"order": "the ground state's order (spins opposed in all of the Sc2–Sc2 pairs at 6.00 Å, none at 6.32 Å, none at 7.03 Å, none at 7.23 Å and all at 7.26 Å)", "energy_meV_per_magnetic_atom": -21}, {"order": "spins opposed in all of the Sc2–Sc2 pairs at 6.00 Å, half at 6.32 Å, none at 7.03 Å, half at 7.23 Å and half at 7.26 Å", "energy_meV_per_magnetic_atom": -19.5}, {"order": "spins opposed in all of the Sc2–Sc2 pairs at 6.00 Å, all at 6.32 Å, none at 7.03 Å, all at 7.23 Å and none at 7.26 Å", "energy_meV_per_magnetic_atom": -19.1}, {"order": "spins opposed in all of the Sc2–Sc2 pairs at 6.00 Å, all at 7.03 Å, half at 7.23 Å and all at 7.26 Å (0.2 μB on only half of the Sc)", "energy_meV_per_magnetic_atom": -0.8}, {"order": "parallel spins", "energy_meV_per_magnetic_atom": 0}]}, "structure": {"cell": {"a": 3.507, "b": 11.481, "c": 11.977}, "sites": [["Sc", "4a", 0, 0, 0], ["Sc", "4c", 0, 0.411, 0.25], ["Sc", "8f", 0, 0.2576, 0.5997], ["C", "8f", 0, 0.365, 0.0583], ["Sb", "4c", 0, 0.1097, 0.25]], "relaxed_in": "r²SCAN", "starting_structure": "a calculated one from the Alexandria database"}, "ground_state": {"method": "r²SCAN", "program": "dft", "energy_above_hull_meV_per_atom": 31}, "notes_on_the_results": {"notes": ["By their coarse meshes of k-points, the list's energies can be several meV off.", "Spins are parallel out to 3.51 Å, and opposed in all of the Sc2–Sc2 pairs at 6.00 Å and in none at 6.33 Å. The spins form alternating (100) layers, 1.8 Å apart.", "This is the lowest state found from 13 collinear starts. The list's distances and energies, per magnetic atom, are from rougher runs with fewer k-points, on the structure relaxed from parallel spins. With the two compared states relaxed and with the full k-points, this state lies 18.6 meV per magnetic atom below parallel spins. The list leaves out further states, from −0.6 up. The atoms that count as magnetic here are 1/4 of the Sc."]}}